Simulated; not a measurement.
{"formula": "C16H12N2O2", "space_group": "P-1", "property": "band gap under pressure", "method": {"name": "r²SCAN+rVV10, from cells of slightly less and more volume with the shape and atoms relaxed, at 0 K", "program": "dft", "known_error": "In our tests of r²SCAN on nine mostly stiff crystals without moments, the gap's dE/d ln V was on average 1.0 eV from the measured one and its dE/dP 7 meV per GPa, though a soft crystal's error per GPa can be many times that."}, "notes": ["Its molecules, chains or layers are only weakly bound to one another, so the modulus, and any slope per GPa, is rough.", "The remaining notes are on the crystal's structure and ground state.", "In a crystal of molecules, the gap in r²SCAN+rVV10 was typically 35 to 45% narrower than by G₀W₀ in our tests."], "caution": "Some of these results are doubtful; see the notes after them.", "structure": {"cell": {"a": 5.742, "b": 6.592, "c": 8.651, "alpha": 77.88, "beta": 71.02, "gamma": 66.77}, "sites": [["C", "2i", 0.0016, 0.454, 0.209], ["C", "2i", 0.0577, 0.8052, 0.1015], ["C", "2i", 0.0547, 0.2561, 0.302], ["C", "2i", 0.2037, 0.0631, 0.8894], ["C", "2i", 0.2263, 0.2077, 0.4008], ["C", "2i", 0.2613, 0.8677, 0.9916], ["C", "2i", 0.2818, 0.5663, 0.307], ["C", "2i", 0.3347, 0.357, 0.404], ["H", "2i", 0.0328, 0.86, 0.7022], ["H", "2i", 0.1329, 0.4941, 0.8666], ["H", "2i", 0.27, 0.0499, 0.4752], ["H", "2i", 0.3614, 0.1132, 0.8036], ["H", "2i", 0.4645, 0.765, 0.9851], ["H", "2i", 0.4591, 0.3281, 0.4836], ["O", "2i", 0.3655, 0.7125, 0.3079], ["N", "2i", 0.1164, 0.602, 0.2055]], "relaxed_in": "r²SCAN+rVV10", "starting_structure": "a measured one from the Crystallography Open Database"}, "values": {"gap_slope_with_pressure_meV_per_GPa": -88.5, "gap_slope_with_log_volume_eV": 1.38, "least_direct_gap_slope_with_log_volume_eV": 0.91, "hydrostatic_bulk_modulus_GPa": 15.5}, "ground_state": {"method": "r²SCAN+rVV10", "program": "dft", "energy_above_hull_meV_per_atom": 214, "band_gap_eV": 2.81, "magnetic_order": "none"}, "notes_on_the_results": {"notes": ["With 2% less and more volume (steps of 0.02 in ln V), and the shape and atoms relaxed, the pressure changes by +0.34 and −0.28 GPa, which is a bulk modulus of 15.5 GPa. Each 1% of volume changes a by 0.36%, b by 0.25% and c by 0.33%, and the angles too.", "The r²SCAN+rVV10 gap changes by −28 meV when squeezed and by +27 meV when stretched, so dE/d ln V is 1.38 eV and dE/dP is −88.5 meV per GPa.", "The least direct gap changes by −19 meV when squeezed and by +18 meV when stretched, so its dE/d ln V is 0.91 eV and its dE/dP is −58.7 meV per GPa.", "A slope of under 1 eV in the volume is within the method's error, so even its sign is unsure.", "The remaining notes are on the crystal's structure and ground state.", "Its volume ends 7% smaller than in the measured structure from which it began. The calculation leaves out thermal and zero-point expansion."]}, "run_times": {"this_property": ["r²SCAN+rVV10 relaxation in a fixed cell, 11 runs (32 atoms, 168 k-points): from 24 s (4 steps) to 96 s (8 steps) on 16 vCPUs (Intel Xeon), summing to 9.2 min.", "r²SCAN+rVV10 single point with band energies, 3 runs (32 atoms, 32 k-points, bands at 97 k-points): 9 to 20 s each on 16 vCPUs (Intel Xeon), summing to 47 s.", "Together these used 2.6 vCPU-hours."]}}